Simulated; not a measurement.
{"title": "First ligand exchange, on amorphous InGaZnO₄ with 6.9 OH per nm²: SiMe₃(NMe₂) binds at O–H and loses NMe₂ as HNMe₂", "sort": "first ligand exchange", "process": "Steps of this sort occur in an inhibitor's adsorption for area-selective deposition. These molecules and this surface are one of many combinations that were calculated for comparison, and need not be a working process.", "equation": "O–H* + SiMe₃(NMe₂) → O–SiMe₃* + HNMe₂", "notation": "A star marks what is bound to the surface. Me is methyl and NMe₂ is dimethylamido.", "surface": "amorphous InGaZnO₄ with 6.9 OH per nm²", "molecules": ["SiMe₃(NMe₂), (dimethylamino)trimethylsilane (DMATMS)", "HNMe₂, dimethylamine"], "series": [{"series": "on several surfaces: SiMe₃(NMe₂) binds at X–H and loses NMe₂ as HNMe₂", "what_changes": "the surface", "here": "amorphous InGaZnO₄ with 6.9 OH per nm²"}], "method": {"slab": "The slab was cut from a glass that the learned potential PET-MAD-S 1.6 quenched from the melt, and that r²SCAN+rVV10 relaxed to zero stress. Its lower part is held, and carries three split water molecules. That potential placed the water, and annealed the slab, and r²SCAN+rVV10 then chose among several forms. This is one patch of 1.2 nm² of one glass, whose sites differ from each other and from other patches'. For this record DFT relaxed all but the 49 held atoms of the slab's 105 (Ga₁₂In₁₂Zn₁₂H₁₄O₅₅), in a periodic cell of 10.83 by 10.76 Å at 88° (1.16 nm²) that is 30 Å high.", "dft": "Plane-wave PAW DFT in our DFT code, with a cutoff of 540 eV (around which the plane waves fade out), the Γ point alone, Gaussian smearing of 0.01 eV and a dipole correction. Each gas is one molecule in a box, at the same cutoff. Structures were converged on r²SCAN+rVV10's own forces, to 0.03 eV/Å unless a doubt says otherwise, by our optimiser, in which a learned potential only chooses the next point. Each energy is then a single point with a search for lower electronic states, magnetic ones included. The values in HSE06-D3(BJ), rev-vdW-DF2 and RPBE are such single points on r²SCAN+rVV10's structures, and not those methods' own minima or saddles. RPBE has no dispersion term, so can put a state that dispersion binds, as it does a large adsorbed molecule, far too high.", "search": "Paths were searched with the potential PET-MAD (PET-MAD-S 1.6, learned from r²SCAN without spin), with D3(BJ) added. From 11 choices of reacting atoms it relaxed 224 poses with the bonds half made, tried to climb from 32 of them to saddles, and drove the bonds from 20 other starts, and found 43 paths, repeats included. The choices were of these sorts: at an OH bonded to one Ga, with that group's own hydrogen; at an OH bonded to two Zn, with that group's own hydrogen; at an OH bonded to one Ga and one In, with that group's own hydrogen; at an OH bonded to one Ga, with the proton of a neighbour, an OH bonded to one Ga; at an OH bonded to two Zn, with the proton of a neighbour, an OH bonded to one In and one Zn; at an OH bonded to one Ga, with the proton of a neighbour, an OH bonded to two Zn; at an OH bonded to one Ga and one In, with the proton of a neighbour, an OH bonded to one Ga and one In. A second learned potential made 172 further searches for saddles and relaxed 200 poses of the adsorbed gas. 4 of the lowest paths were then tried in DFT. The record gives one that runs downhill from the gas if there is one, and otherwise the lowest, preferring those without side reactions. Each saddle has a negative curvature in DFT, and was followed down on both sides. A lower path, or another reaction altogether, may exist. Any barrier between the gas and the path's start wasn't searched for in DFT.", "zero_point_terms": "They are harmonic, from the vibrations of 11 atoms at and around the reacting bonds, with all the others held. Each is for r²SCAN+rVV10's own states, and needn't suit a method whose value is between others. None is given for a value whose free molecule isn't wholly among those atoms. ", "warnings": "The optimiser's points go through the program's interface for dynamics, which can warn of a trajectory's energy whenever the search jumps to an unrelated structure. A real change of electronic state at a given structure shows against its single point, and is then listed as a doubt."}, "known_errors": ["This sort of step missed our check against measurements. Against 4 measured apparent activation energies, of silanes with silica's OH and of water with Al–CH₃, with zero-point terms added, r²SCAN+rVV10 was off by 0.27 eV on average (31% of their mean size), and too low in 2. On the same structures the error was 0.26 eV (30%) in HSE06-D3(BJ), 0.28 eV (33%) in rev-vdW-DF2, 0.48 eV (56%) in RPBE. Of 5 differences over 0.3 eV between those cases, r²SCAN+rVV10 had the right sign in 3, and was off by 0.45 eV (55%) on average. One reference was measured in supercritical CO₂, and one is our slope through two measured rates. No barrier of a metal precursor, or on a nitride, was checked. As a rough test of energies, one molecule's ligand exchanges in r²SCAN+rVV10 released this share of a whole cycle's measured heat, which includes the film's condensation: 72% for Al₂O₃.", "In 97 random steps of this kind, searched with one potential, a second search with twice the tries found a path more than 0.1 eV lower, or one with no barrier, in 16, where barriers averaged 0.9 eV. Three slower ones hadn't ended, and neither search can find a mechanism that wasn't among its routes.", "On our structures, mostly of non-metals, VASP's single points repeated 133 of r²SCAN+rVV10's barriers to 0.008 eV on average (1% of their mean size), and 159 reaction energies to 0.012 eV (1%). A finer k-mesh moved such values by under 0.01 eV on average (under 1%), and by 0.17 eV at most.", "Energies are electronic ones, extrapolated to no smearing, with no zero-point, thermal or entropy terms and no spin–orbit coupling. They hold for this slab and coverage, and the slab's size wasn't varied for this case."], "reacting_bonds": {"site_and_mechanism": "at an OH bonded to one Ga and one In, with that group's own hydrogen", "bonds_to_form": ["H96–N120", "Si106–O82"], "bonds_to_break": ["O82–H96"], "bonds_free_to_break_or_stay": ["Si106–N120"]}, "outcome": "Three saddles were found on the path.", "values": [{"quantity": "barrier", "definition": "The energy of saddle 1 less that of the adsorbed complex. It's the path's largest rise from a minimum to a later saddle. The path itself starts 0.15 eV above the latter, and no barrier between those two was calculated. In rev-vdW-DF2 and RPBE, another of the path's saddles or minima gives a larger value, which is the one given.", "eV": {"r²SCAN+rVV10": 0.58, "HSE06-D3(BJ)": 0.7, "rev-vdW-DF2": 0.6, "RPBE": 0.69}, "agreement": "The slab's 3 methods with dispersion span 0.12 eV, or 21% of r²SCAN+rVV10's value.", "zero_point_term_to_add_eV": {"r²SCAN+rVV10": 0.03}}, {"quantity": "saddle's energy from the gas", "definition": "The energy of saddle 1 less that of the reactants apart. It's negative where the saddle lies below the gas's level. In rev-vdW-DF2 and RPBE, another of the path's saddles or minima gives a larger value, which is the one given.", "eV": {"r²SCAN+rVV10": -0.44, "HSE06-D3(BJ)": -0.37, "rev-vdW-DF2": -0.29, "RPBE": 1.08}, "agreement": "The slab's 3 methods with dispersion agree on the sign, and span 0.15 eV, or 34% of r²SCAN+rVV10's value. RPBE, without dispersion, has the opposite sign to r²SCAN+rVV10."}, {"quantity": "reverse barrier", "definition": "The energy of saddle 1 less that of the path's end. It's the largest such rise on the way back from the path's end. In rev-vdW-DF2 and RPBE, another of the path's saddles or minima gives a larger value, which is the one given.", "eV": {"r²SCAN+rVV10": 1.06, "HSE06-D3(BJ)": 1.2, "rev-vdW-DF2": 1.02, "RPBE": 1.36}, "agreement": "The slab's 3 methods with dispersion span 0.18 eV, or 17% of r²SCAN+rVV10's value.", "zero_point_term_to_add_eV": {"r²SCAN+rVV10": -0.02}}, {"quantity": "largest rise", "definition": "Each method's own largest rise from one state to a later one, between the reactants and the products, among the states that it calculated. In r²SCAN+rVV10 it's from the adsorbed complex to saddle 1.", "eV": {"r²SCAN+rVV10": 0.58, "HSE06-D3(BJ)": 0.7, "rev-vdW-DF2": 0.6, "RPBE": 1.08}, "agreement": "The slab's 3 methods with dispersion span 0.12 eV, or 21% of r²SCAN+rVV10's value.", "zero_point_term_to_add_eV": {"r²SCAN+rVV10": 0.03}}, {"quantity": "adsorption energy", "definition": "The energy of the adsorbed complex less that of the reactants apart. It's negative where the gas binds, before it reacts. Only places near the reacting sites were searched.", "eV": {"r²SCAN+rVV10": -1.02, "HSE06-D3(BJ)": -1.07, "rev-vdW-DF2": -0.89, "RPBE": 0.39}, "agreement": "The slab's 3 methods with dispersion agree on the sign, and span 0.18 eV, or 18% of r²SCAN+rVV10's value. RPBE, without dispersion, has the opposite sign to r²SCAN+rVV10."}, {"quantity": "reaction energy", "definition": "The energy of the products apart less that of the reactants apart. It's negative where the step releases energy. The surface after was relaxed from this path's end, and may not be in its lowest form.", "eV": {"r²SCAN+rVV10": -0.94, "HSE06-D3(BJ)": -0.99, "rev-vdW-DF2": -0.83, "RPBE": -0.51}, "agreement": "The slab's 3 methods with dispersion agree on the sign, and span 0.16 eV, or 17% of r²SCAN+rVV10's value. RPBE, without dispersion, has the same sign as r²SCAN+rVV10."}, {"quantity": "reaction energy to the lowest product found", "definition": "The same equation's energy, to the lowest product of a separate search over sites and conformers, which a learned potential proposed and DFT relaxed. No path to that product was calculated. This case's series take this value. Its route or site, before it relaxed: at an OH bonded to one Ga, with that group's own hydrogen. In it O66 is bonded to Si106 and Ga81; Si106 is bonded to O66, C107, C115 and C111. It's the lower of the two in r²SCAN+rVV10, but in RPBE the product of the plain reaction energy lies lower.", "eV": {"r²SCAN+rVV10": -1.07, "HSE06-D3(BJ)": -1.12, "rev-vdW-DF2": -0.93, "RPBE": -0.44}, "agreement": "The slab's 3 methods with dispersion agree on the sign, and span 0.19 eV, or 18% of r²SCAN+rVV10's value. RPBE, without dispersion, has the same sign as r²SCAN+rVV10."}, {"quantity": "reaction energy before anything leaves", "definition": "The energy of the path's end less that of the reactants apart.", "eV": {"r²SCAN+rVV10": -1.5, "HSE06-D3(BJ)": -1.57, "rev-vdW-DF2": -1.3, "RPBE": -0.27}, "agreement": "The slab's 3 methods with dispersion agree on the sign, and span 0.27 eV, or 18% of r²SCAN+rVV10's value. RPBE, without dispersion, has the same sign as r²SCAN+rVV10."}, {"quantity": "desorption energy of what leaves", "definition": "The energy of the products apart less that of the path's end. It includes the surface's relaxation afterwards, and no barrier to it was searched for.", "eV": {"r²SCAN+rVV10": 0.56, "HSE06-D3(BJ)": 0.58, "rev-vdW-DF2": 0.47, "RPBE": -0.23}, "agreement": "The slab's 3 methods with dispersion agree on the sign, and span 0.11 eV, or 20% of r²SCAN+rVV10's value. RPBE, without dispersion, has the opposite sign to r²SCAN+rVV10."}], "notes": ["No rate is given, since the barrier or the vibrations that were calculated don't support one."], "states": {"about": "All of these are r²SCAN+rVV10's, unless a key names another method. An atom's number is its place in the cell, and a bonded neighbour is any atom within about 1.3 times the sum of the covalent radii, which at a saddle can be a mere contact. Energies count from the surface before the step, with any arriving gas far away. An imaginary wavenumber is from DFT's curvature along a direction that the optimiser's model gave, so its size is a lower limit. Stiff vibrations are the harmonic ones above 1300 cm⁻¹, of the atoms around the reacting bonds alone. A slab's gap and edges are those of the whole thin slab at its k-points, surface states and underside included, so they aren't the material's own. Where a molecule has no bound empty level, its LUMO is a state of its box. The dipole is the whole cell's, and is positive where its positive end is on top.", "in_order": [{"state": "the surface before the step", "is": "a minimum", "lengths_Å": {"O82–H96": 0.96}, "stiff_vibrations_per_cm": [3838], "bonded_neighbours_Å": {"O82": "H96 0.96, Ga84 1.95, In63 2.11", "H96": "O82 0.96"}, "bader_charges_e": {"O82": -1.25, "H96": 0.6}, "gap_eV": {"r²SCAN+rVV10": 1.91, "HSE06-D3(BJ)": 3.06}, "band_edges_from_the_vacuum_eV": {"r²SCAN+rVV10": {"highest_filled": -5.87, "lowest_empty": -3.96}, "HSE06-D3(BJ)": {"highest_filled": -6.7, "lowest_empty": -3.64}}, "dipole_e_Å": -0.32}, {"state": "the arriving gas", "is": "a molecule of SiC₅H₁₅N", "lengths_Å": {"Si106–N120": 1.73}, "bonded_neighbours_Å": {"Si106": "N120 1.73, C111 1.87, C107 1.87, C115 1.88", "N120": "C121 1.45, C119 1.45, Si106 1.73"}, "bader_charges_e": {"Si106": 3.02, "N120": -1.51}, "homo_lumo_gap_eV": {"r²SCAN+rVV10": 4.76, "HSE06-D3(BJ)": 5.13}}, {"state": "the adsorbed complex", "is": "a minimum off the path, the lowest that was found with the gas whole, which may lie at another site", "energy_eV": -1.02, "lengths_Å": {"Si106–N120": 1.78, "N120–H105": 1.63, "Si106–H105": 2.7}, "stiff_vibrations_per_cm": [3819], "bonded_neighbours_Å": {"H105": "O76 1.02", "Si106": "N120 1.78, C115 1.86, C111 1.86, C107 1.88", "N120": "C121 1.46, C119 1.47, Si106 1.78"}, "bader_charges_e": {"H105": 0.62, "Si106": 3.0, "N120": -1.47, "sum over the atoms from the gas": 0.08}, "gap_eV": {"r²SCAN+rVV10": 1.84, "HSE06-D3(BJ)": 2.98}, "dipole_e_Å": -0.14}, {"state": "the path's start", "is": "a minimum", "energy_eV": -0.87, "lengths_Å": {"H96–N120": 1.69, "Si106–O82": 3.58, "O82–H96": 1.01, "Si106–N120": 1.77}}, {"state": "saddle 1", "is": "a saddle", "energy_eV": -0.44, "lengths_Å": {"H96–N120": 1.05, "Si106–O82": 2.97, "O82–H96": 1.8, "Si106–N120": 1.86}, "angles_deg": {"O82–H96–N120": 134, "Si106–N120–H96": 101, "H96–O82–Si106": 51, "N120–Si106–O82": 61}, "imaginary_wavenumber_per_cm": 77, "stiff_vibrations_per_cm": [1470, 3019], "bonded_neighbours_Å": {"O82": "Ga84 1.86, In63 2.03", "H96": "N120 1.05", "Si106": "C115 1.86, C111 1.86, C107 1.87, N120 1.86", "N120": "H96 1.05, C119 1.48, C121 1.48, Si106 1.86"}, "bader_charges_e": {"O82": -1.29, "H96": 0.52, "Si106": 2.97, "N120": -1.37}, "gap_eV": {"r²SCAN+rVV10": 1.91, "HSE06-D3(BJ)": 3.05}, "dipole_e_Å": 0.55}, {"state": "intermediate 1", "is": "a minimum", "energy_eV": -0.53, "lengths_Å": {"H96–N120": 1.08, "Si106–O82": 2.83, "O82–H96": 2.36, "Si106–N120": 1.86}}, {"state": "saddle 2", "is": "a saddle", "energy_eV": -0.51, "lengths_Å": {"H96–N120": 1.06, "Si106–O82": 2.38, "O82–H96": 2.31, "Si106–N120": 1.88}, "angles_deg": {"O82–H96–N120": 96, "Si106–N120–H96": 105, "H96–O82–Si106": 61, "N120–Si106–O82": 76}, "imaginary_wavenumber_per_cm": 47, "stiff_vibrations_per_cm": [1442, 1517, 2665], "bonded_neighbours_Å": {"O82": "Ga84 1.86, In63 2.04", "H96": "N120 1.06", "Si106": "C115 1.87, C111 1.87, C107 1.90, N120 1.88", "N120": "H96 1.06, C121 1.48, C119 1.49, Si106 1.88"}, "bader_charges_e": {"O82": -1.29, "H96": 0.52, "Si106": 2.97, "N120": -1.36}, "gap_eV": {"r²SCAN+rVV10": 1.91, "HSE06-D3(BJ)": 3.05}, "dipole_e_Å": 0.18}, {"state": "intermediate 2", "is": "a minimum", "energy_eV": -0.55, "lengths_Å": {"H96–N120": 1.05, "Si106–O82": 1.96, "O82–H96": 2.3, "Si106–N120": 1.94}}, {"state": "saddle 3", "is": "a saddle", "energy_eV": -0.48, "lengths_Å": {"H96–N120": 1.03, "Si106–O82": 1.81, "O82–H96": 2.31, "Si106–N120": 2.14}, "angles_deg": {"O82–H96–N120": 88, "Si106–N120–H96": 94, "H96–O82–Si106": 72, "N120–Si106–O82": 78}, "imaginary_wavenumber_per_cm": 50, "stiff_vibrations_per_cm": [1303, 1468, 3297], "bonded_neighbours_Å": {"O82": "Si106 1.81, Ga84 1.91, In63 2.08", "H96": "N120 1.03", "Si106": "O82 1.81, C111 1.89, C115 1.92, C107 1.92, N120 2.14", "N120": "H96 1.03, C121 1.48, C119 1.48, Si106 2.14"}, "bader_charges_e": {"O82": -1.44, "H96": 0.43, "Si106": 3.0, "N120": -1.19}, "gap_eV": {"r²SCAN+rVV10": 1.92, "HSE06-D3(BJ)": 2.93}, "dipole_e_Å": -0.18}, {"state": "the path's end", "is": "a minimum", "energy_eV": -1.5, "lengths_Å": {"H96–N120": 1.02, "Si106–O82": 1.68, "O82–H96": 4.52, "Si106–N120": 4.91}, "stiff_vibrations_per_cm": [1531, 3456], "bonded_neighbours_Å": {"O82": "Si106 1.68, Ga84 1.94, In63 2.10", "H96": "N120 1.02", "Si106": "O82 1.68, C107 1.85, C115 1.87, C111 1.87", "N120": "H96 1.02, C119 1.45, C121 1.45"}, "bader_charges_e": {"O82": -1.5, "H96": 0.41, "Si106": 3.04, "N120": -1.06}, "gap_eV": {"r²SCAN+rVV10": 1.16, "HSE06-D3(BJ)": 2.17}, "dipole_e_Å": -0.37}, {"state": "the surface after the step", "is": "a minimum", "lengths_Å": {"Si106–O82": 1.67}, "bonded_neighbours_Å": {"O82": "Si106 1.67, Ga84 1.94, In63 2.10", "Si106": "O82 1.67, C107 1.86, C115 1.86, C111 1.87"}, "bader_charges_e": {"O82": -1.5, "Si106": 3.04}, "gap_eV": {"r²SCAN+rVV10": 1.9, "HSE06-D3(BJ)": 3.05}, "band_edges_from_the_vacuum_eV": {"r²SCAN+rVV10": {"highest_filled": -5.79, "lowest_empty": -3.89}, "HSE06-D3(BJ)": {"highest_filled": -6.62, "lowest_empty": -3.57}}, "dipole_e_Å": -0.28}, {"state": "the leaving gas", "is": "a molecule of C₂H₇N", "lengths_Å": {"H96–N120": 1.01}, "stiff_vibrations_per_cm": [1477, 3517], "bonded_neighbours_Å": {"H96": "N120 1.01", "N120": "H96 1.01, C121 1.45, C119 1.45"}, "bader_charges_e": {"H96": 0.34, "N120": -1.03}, "homo_lumo_gap_eV": {"r²SCAN+rVV10": 5.15, "HSE06-D3(BJ)": 5.6}}]}, "structures": {"about": "Positions in Å of the reacting groups and the atoms that hold them, with the vacuum along +z. The slab is periodic in its plane, so two bonded atoms may be printed a cell apart. The minima and saddles are r²SCAN+rVV10's.", "the path's start": "In63 1.52 2.57 16.10; O82 0.84 4.19 17.20; Ga84 0.21 5.31 15.79; H96 1.14 4.55 18.09; Si106 3.41 5.12 19.50; C107 4.20 6.00 20.95; H108 3.88 7.04 21.00; H109 3.96 5.52 21.90; H110 5.28 5.99 20.83; C111 3.97 3.34 19.49; H112 3.91 2.91 20.50; H113 5.01 3.28 19.17; H114 3.39 2.69 18.83; C115 3.86 6.02 17.92; H116 3.97 7.09 18.11; H117 3.11 5.92 17.13; H118 4.84 5.70 17.55; C119 1.01 4.20 20.53; N120 1.65 5.13 19.60; C121 1.05 6.47 19.71; H122 1.41 3.20 20.40; H123 -0.07 4.17 20.33; H124 1.14 4.50 21.58; H125 1.16 6.88 20.72; H126 -0.01 6.42 19.45; H127 1.52 7.15 19.00", "saddle 1": "In63 1.45 2.57 16.14; O82 0.94 4.23 17.18; Ga84 0.27 5.25 15.78; H96 0.17 5.32 18.39; Si106 1.94 5.06 19.84; C107 2.08 5.55 21.64; H108 1.89 6.61 21.82; H109 1.42 4.97 22.29; H110 3.10 5.34 21.98; C111 2.41 3.27 19.66; H112 2.85 2.90 20.59; H113 3.15 3.15 18.87; H114 1.57 2.63 19.40; C115 2.89 6.25 18.77; H116 2.75 7.29 19.09; H117 2.57 6.17 17.73; H118 3.96 6.03 18.82; C119 -0.78 4.26 19.84; N120 0.15 5.35 19.44; C121 -0.36 6.67 19.89; H122 -0.51 3.36 19.30; H123 -1.80 4.55 19.55; H124 -0.74 4.11 20.91; H125 -0.41 6.68 20.98; H126 -1.35 6.81 19.46; H127 0.30 7.45 19.52", "saddle 2": "In63 1.49 2.58 16.15; O82 0.93 4.24 17.19; Ga84 0.25 5.25 15.78; H96 -0.24 5.90 18.29; Si106 1.67 4.94 19.33; C107 2.08 5.48 21.11; H108 2.03 6.55 21.30; H109 1.46 4.97 21.86; H110 3.11 5.17 21.31; C111 2.00 3.10 19.46; H112 2.29 2.83 20.47; H113 2.81 2.81 18.79; H114 1.13 2.50 19.18; C115 2.76 6.12 18.36; H116 2.52 7.15 18.64; H117 2.69 6.04 17.28; H118 3.80 5.96 18.66; C119 -1.11 4.38 19.38; N120 -0.13 5.49 19.26; C121 -0.51 6.61 20.15; H122 -0.88 3.64 18.62; H123 -2.11 4.78 19.23; H124 -1.03 3.94 20.38; H125 -0.49 6.31 21.19; H126 -1.52 6.93 19.87; H127 0.17 7.45 19.99", "saddle 3": "In63 1.52 2.59 16.12; O82 0.85 4.23 17.21; Ga84 0.22 5.31 15.76; H96 -0.85 5.40 18.25; Si106 1.44 4.75 18.83; C107 1.58 5.66 20.52; H108 1.30 6.71 20.50; H109 1.05 5.18 21.34; H110 2.65 5.63 20.78; C111 2.04 3.04 19.38; H112 2.64 3.12 20.29; H113 2.65 2.51 18.64; H114 1.20 2.39 19.60; C115 2.73 5.92 18.02; H116 2.28 6.92 18.01; H117 3.02 5.71 16.99; H118 3.64 6.00 18.63; C119 -1.38 3.53 18.90; N120 -0.69 4.82 19.08; C121 -1.32 5.56 20.19; H122 -0.98 3.01 18.03; H123 -2.45 3.70 18.76; H124 -1.24 2.92 19.79; H125 -1.18 5.02 21.13; H126 -2.39 5.65 19.99; H127 -0.88 6.55 20.28", "the path's end": "In63 1.48 2.57 16.09; O82 0.82 4.21 17.23; Ga84 0.20 5.32 15.76; H96 -3.51 4.31 18.51; Si106 1.24 4.67 18.79; C107 -0.26 5.13 19.77; H108 -0.73 6.03 19.37; H109 -1.02 4.34 19.79; H110 0.02 5.33 20.81; C111 2.08 3.18 19.54; H112 2.43 3.41 20.55; H113 2.94 2.83 18.97; H114 1.38 2.34 19.63; C115 2.42 6.11 18.65; H116 1.92 6.95 18.17; H117 3.31 5.87 18.06; H118 2.76 6.43 19.64; C119 -2.74 2.43 18.29; N120 -3.51 3.42 19.01; C121 -4.88 3.00 19.22; H122 -1.76 2.83 18.01; H123 -3.24 2.06 17.37; H124 -2.56 1.55 18.93; H125 -4.91 2.16 19.92; H126 -5.38 2.67 18.29; H127 -5.45 3.82 19.65"}, "run_times": ["search for the step's paths with the learned potential PET-MAD and D3(BJ) (127 atoms): 5,811 s on 16 vCPUs (AMD EPYC).", "first guesses at the step's saddles with the learned potential PET-MAD and D3(BJ) (127 atoms): 550 s on 16 vCPUs (AMD EPYC).", "searches for saddles and their ends with a learned potential, and not DFT, 3 runs (127 atoms): 20 to 106 s each on one shared H100.", "turning groups about their bonds, with no energies: 3 s on 4 vCPUs (AMD EPYC).", "relaxations with a learned potential, and not DFT, 2 runs (117 to 127 atoms): 39 to 42 s each on one shared H100.", "checks of the proposed structures with the learned potential PET-MAD and D3(BJ), 2 runs (127 atoms): 68 to 334 s each on 8 vCPUs (AMD EPYC).", "r²SCAN+rVV10 relaxation in our DFT code, with the learned potential PET-MAD choosing the steps, 10 runs (105 to 127 atoms): 53 to 151 s each on 16 vCPUs (AMD EPYC, Intel Xeon).", "r²SCAN+rVV10 single point in our DFT code, with a search for lower electronic states, 17 runs (105 to 127 atoms): 69 to 170 s each on 16 vCPUs (AMD EPYC, Intel Xeon).", "r²SCAN+rVV10 relaxation of a molecule in our DFT code, with the learned potential PET-MAD choosing the steps, 3 runs (10 to 22 atoms): 26 to 37 s each on 8 vCPUs (AMD EPYC).", "r²SCAN+rVV10 single point of a molecule in our DFT code, with a search for lower electronic states, 3 runs (10 to 22 atoms): 25 to 52 s each on 8 vCPUs (AMD EPYC).", "r²SCAN+rVV10 search for saddles and their ends in our DFT code, with the learned potential PET-MAD choosing the steps, 2 runs (127 atoms): 1,609 to 3,444 s each on 16 vCPUs (AMD EPYC, Intel Xeon).", "search for the lowest product with the learned potential PET-MAD and D3(BJ) (127 atoms): 612 s on 16 vCPUs (AMD EPYC).", "rev-vdW-DF2 single point in our DFT code, with a search for lower electronic states, 2 runs (105 to 117 atoms): 56 to 80 s each on 16 vCPUs (AMD EPYC).", "RPBE single point in our DFT code, with a search for lower electronic states, 2 runs (105 to 117 atoms): 35 to 48 s each on 16 vCPUs (AMD EPYC).", "HSE06-D3(BJ) single point in our DFT code, with a search for lower electronic states, 2 runs (105 to 117 atoms): 14 to 16 s each on one H200.", "ωB97M-V single point in our DFT code, with a search for lower electronic states (117 atoms): 26 s on one H200.", "rev-vdW-DF2 single point of a molecule in our DFT code, with a search for lower electronic states, 2 runs (10 to 22 atoms): 20 to 30 s each on 8 vCPUs (AMD EPYC).", "RPBE single point of a molecule in our DFT code, with a search for lower electronic states, 2 runs (10 to 22 atoms): 13 to 18 s each on 8 vCPUs (AMD EPYC).", "HSE06-D3(BJ) single point of a molecule in our DFT code, with a search for lower electronic states (22 atoms): 15 s on one H200.", "HSE06-D3(BJ) single point of a molecule in our DFT code, with a search for lower electronic states (10 atoms): 24 s on 8 vCPUs (AMD EPYC).", "rev-vdW-DF2 single points on 6 structures in our DFT code, with a search for lower electronic states (127 atoms): 370 s on 16 vCPUs (AMD EPYC).", "RPBE single points on 6 structures in our DFT code, with a search for lower electronic states (127 atoms): 227 s on 16 vCPUs (AMD EPYC).", "HSE06-D3(BJ) single points on 6 structures in our DFT code, with a search for lower electronic states (127 atoms): 86 s on one H200.", "r²SCAN+rVV10 force constants by finite differences in our DFT code, 7 runs (105 to 127 atoms): 174 to 858 s each on 16 vCPUs (AMD EPYC).", "r²SCAN+rVV10 force constants by finite differences in our DFT code, 2 runs (10 to 22 atoms): 73 to 278 s each on 8 vCPUs (AMD EPYC)."]}